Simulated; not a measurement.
{"formula": "ScCrSi", "space_group": "Pnma", "property": "plasma frequency and Fermi velocity", "method": {"name": "r²SCAN", "program": "The DFT code and BoltzTraP2 26.3.1", "known_error": "In our tests on 28 metals, its plasma frequencies missed the measured ones by 13% in the median and were mostly too high, most of all in the magnets Fe and FeSn, at 1.7 and 2.6 times the measured."}, "notes": ["BoltzTraP2 interpolated the bands from 450 irreducible k-points. The sums over the Fermi surface are at 300 K, without spin–orbit coupling. The plasma frequency is Drude's, unscreened. All electrons are taken to have one mean free path λ, which isn't calculated. Correlations that make electrons heavier are left out.", "These are the figures of the magnetic order that is given, and can change much with that order.", "The remaining notes are on the crystal's structure and ground state.", "r²SCAN puts the magnetic metals Cr, Fe and Co too low in energy beside many of their compounds, so one that has been made can seem unstable, most of all where that element is among its competing phases.", "r²SCAN can give a metal moments that are too large, or that the real one lacks, and can choose the wrong order.", "r²SCAN's large moments on Cr made several metals' volumes over 5% too large in our tests."], "structure": {"cell": {"a": 6.71, "b": 3.908, "c": 7.79}, "sites": [["Sc", "4c", 0.0356, 0.25, 0.1795], ["Cr", "4c", 0.1269, 0.25, 0.5556], ["Si", "4c", 0.2567, 0.25, 0.8704]], "relaxed_in": "r²SCAN", "starting_structure": "a calculated one from the Alexandria database"}, "values": {"plasma_frequency_eV": 1.88, "rms_fermi_velocity_1e5_m_per_s": 2.7, "resistivity_times_mean_free_path_1e-16_ohm_m2": 38.3, "lowest_plasma_frequency_eV": 1.33, "highest_plasma_frequency_eV": 2.49, "resistivity_times_mean_free_path_along_best_axis_1e-16_ohm_m2": 23.2, "resistivity_times_mean_free_path_along_worst_axis_1e-16_ohm_m2": 68.2}, "ground_state": {"method": "r²SCAN", "program": "dft", "energy_above_hull_meV_per_atom": 20, "magnetic_order": "antiferromagnetic"}, "notes_on_the_results": {"notes": ["The plasma frequency is 2.49 eV along b, 1.62 along c and 1.33 along a, with a root mean square of 1.88. On their own k-mesh, these sums have 0.32 states per eV and atom at the Fermi level.", "The resistivity times λ is 23.2 × 10⁻¹⁶ Ω m² along b, 48.7 along c and 68.2 along a, with a harmonic mean of 38.3.", "The remaining notes are on the crystal's structure and ground state.", "The crystal lies 20 meV per atom above another structure of this formula, one from our own calculations in space group P4/nmm."]}, "run_times": {"this_property": ["r²SCAN single point with band energies, 5 runs (12 atoms, 450 k-points, spin-polarised): from 50 s (bands at 75 k-points) to 94 s (bands at 320 k-points) on 16 vCPUs (Intel Xeon), summing to 6.3 min.", "BoltzTraP2, band interpolation and Boltzmann transport, 3 runs (12 atoms, 14 bands): from 4 s (75 irreducible k-points) to 6 s (450 irreducible k-points) on 4 vCPUs (Intel Xeon), summing to 14 s.", "Together these used 1.7 vCPU-hours."]}}